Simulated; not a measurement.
{"material": "amorphous Hf₀.₉B₀.₁O₁.₉₅ on GaN", "family": "amorphous insulators on GaN and silicon carbide", "design": {"channel": "GaN", "host": "Hf", "guest": "B", "share": 0.1, "nitrogen": 0}, "what": "one periodic stack of amorphous Hf₀.₉B₀.₁O₁.₉₅ and GaN(0001), with two interfaces", "formula": "Ga120Hf33B4H18N120O81", "method": "Quenched from the melt with the learned potential PET-MAD, and partly relaxed in r²SCAN with the channel's inner planes held. The barriers use this stack's line-up, HSE06 edges for the channel, and dielectric-dependent PBE0 edges for the vibrating glass. The channel is two mirrored halves, whose backs are capped with hydrogen and face each other across a gap.", "check_against_measurements": {"summary": "Barriers for holes were compared with 18 photoemission values from three groups, mostly of simple oxides on GaN. A change of insulator within one group's values was 0.63 eV off, against 1.03 eV for predicting no change, but among the metal oxides alone it was hardly better than predicting no change. Barriers for electrons failed the same check (1.6 eV off, no better than no change), and oxynitrides, the interface's own dipole and the other properties are unchecked.", "properties": {"barrier for holes": {"bar": "missed, with an error in a change of 0.63 eV, where 0.5 was allowed and predicting no change gives 1.03", "least_change_taken_as_resolved": "0.65 eV"}}, "failed": {"barrier for electrons": "an error in a change of 1.63 eV, against a bar of 0.50 and 1.60 for predicting no change"}}, "known_limit": "Against 12 measured cases on GaN and SiC, ten of this method's conduction edges were within about 0.8 eV, as often high as low. MgO's was about 3 eV too low, and that of an oxide of Al and Ti 1.5 eV too high. So a change in the barrier for electrons between insulators was no better than predicting none.", "caveats": ["By our own rule, a cell is partly crystallised if its cations' strongest Bragg peak is over half a perfect crystal's. Glassy ones have 0.15 to 0.4 of it, and some lie between.", "The hybrid's gaps of these glasses can miss those of real films by about 2 eV either way. Silica's is 9.9 eV against a measured 8.9 (Afanas'ev and Stesmans, 2000), and MgO's barriers on GaN are 2.3 eV for holes and 0.1 for electrons, against a measured 1.2 and 2.8 (Supardan and colleagues, 2019)."], "against_photoemission": "This very pair wasn't compared. In the check's HfO₂ on GaN, the barrier for holes is 0.31 eV above the median of 2 series of measurements (whose values span 1.3 eV). This design may miss by another amount.", "quench_ps": 13.8, "partly_crystallised": false, "strongest_bragg_peak_of_the_cations": 0.275, "barriers_ev": {"electrons": 2.19, "holes": 0.93}, "r2scan_gap_at_one_k_point_ev": 2.197, "largest_force_left_ev_angstrom": 0.1, "structure_from_learned_potential": {"lattice_angstrom": [[9.567, 5.524, 0.0], [-9.567, 5.524, 0.0], [0.0, 0.0, 44.608]], "sites_fractional": [["Ga", 0.9983, 0.4992, 0.6218], ["Ga", 0.1649, 0.8345, 0.6291], ["Ga", 0.9967, 0.997, 0.6291], ["Ga", 0.1673, 0.3366, 0.6282], ["Ga", 0.3337, 0.6645, 0.6289], ["Ga", 0.3279, 0.1639, 0.63], ["Ga", 0.4985, 0.4969, 0.629], ["Ga", 0.6635, 0.8299, 0.6287], ["Ga", 0.5026, 0.999, 0.6282], ["Ga", 0.6599, 0.325, 0.6311], ["Ga", 0.8307, 0.6672, 0.6291], ["Ga", 0.8292, 0.1642, 0.6297], ["N", 0.1655, 0.6677, 0.6147], ["N", 0.3326, 0.9994, 0.6153], ["N", 0.1629, 0.1661, 0.6148], ["N", 0.334, 0.4986, 0.6139], ["N", 0.4973, 0.8307, 0.6141], ["N", 0.4966, 0.329, 0.6152], ["N", 0.6646, 0.662, 0.6138], ["N", 0.8315, 0.9989, 0.6151], ["N", 0.6657, 0.1662, 0.6139], ["N", 0.8282, 0.4963, 0.6163], ["N", 0.9982, 0.8312, 0.6145], ["N", 0.998, 0.332, 0.6145], ["Ga", 0.1684, 0.6687, 0.5701], ["Ga", 0.3337, 0.0007, 0.5712], ["Ga", 0.1666, 0.1663, 0.571], ["Ga", 0.3341, 0.4999, 0.5706], ["Ga", 0.5001, 0.8332, 0.5707], ["Ga", 0.4994, 0.3326, 0.5714], ["Ga", 0.666, 0.6659, 0.5706], ["Ga", 0.8331, 0.9996, 0.5712], ["Ga", 0.6665, 0.1669, 0.5707], ["Ga", 0.8303, 0.4992, 0.5706], ["Ga", 0.9998, 0.8333, 0.5708], ["Ga", 0.9997, 0.3312, 0.57], ["N", 0.0, 0.5, 0.5564], ["N", 0.1667, 0.8333, 0.5564], ["N", 0.0, 0.0, 0.5564], ["N", 0.1667, 0.3333, 0.5564], ["N", 0.3333, 0.6667, 0.5564], ["N", 0.3333, 0.1667, 0.5564], ["N", 0.5, 0.5, 0.5564], ["N", 0.6667, 0.8333, 0.5564], ["N", 0.5, 0.0, 0.5564], ["N", 0.6667, 0.3333, 0.5564], ["N", 0.8333, 0.6667, 0.5564], ["N", 0.8333, 0.1667, 0.5564], ["Ga", 0.0, 0.5, 0.5125], ["Ga", 0.1667, 0.8333, 0.5125], ["Ga", 0.0, 0.0, 0.5125], ["Ga", 0.1667, 0.3333, 0.5125], ["Ga", 0.3333, 0.6667, 0.5125], ["Ga", 0.3333, 0.1667, 0.5125], ["Ga", 0.5, 0.5, 0.5125], ["Ga", 0.6667, 0.8333, 0.5125], ["Ga", 0.5, 0.0, 0.5125], ["Ga", 0.6667, 0.3333, 0.5125], ["Ga", 0.8333, 0.6667, 0.5125], ["Ga", 0.8333, 0.1667, 0.5125], ["N", 0.1667, 0.6667, 0.4982], ["N", 0.3333, 1.0, 0.4982], ["N", 0.1667, 0.1667, 0.4982], ["N", 0.3333, 0.5, 0.4982], ["N", 0.5, 0.8333, 0.4982], ["N", 0.5, 0.3333, 0.4982], ["N", 0.6667, 0.6667, 0.4982], ["N", 0.8333, 1.0, 0.4982], ["N", 0.6667, 0.1667, 0.4982], ["N", 0.8333, 0.5, 0.4982], ["N", 0.0, 0.8333, 0.4982], ["N", 1.0, 0.3333, 0.4982], ["Ga", 0.1667, 0.6667, 0.4543], ["Ga", 0.3333, 1.0, 0.4543], ["Ga", 0.1667, 0.1667, 0.4543], ["Ga", 0.3333, 0.5, 0.4543], ["Ga", 0.5, 0.8333, 0.4543], ["Ga", 0.5, 0.3333, 0.4543], ["Ga", 0.6667, 0.6667, 0.4543], ["Ga", 0.8333, 1.0, 0.4543], ["Ga", 0.6667, 0.1667, 0.4543], ["Ga", 0.8333, 0.5, 0.4543], ["Ga", 0.0, 0.8333, 0.4543], ["Ga", 1.0, 0.3333, 0.4543], ["N", 0.0, 0.5, 0.44], ["N", 0.1667, 0.8333, 0.44], ["N", 0.0, 0.0, 0.44], ["N", 0.1667, 0.3333, 0.44], ["N", 0.3333, 0.6667, 0.44], ["N", 0.3333, 0.1667, 0.44], ["N", 0.5, 0.5, 0.44], ["N", 0.6667, 0.8333, 0.44], ["N", 0.5, 0.0, 0.44], ["N", 0.6667, 0.3333, 0.44], ["N", 0.8333, 0.6667, 0.44], ["N", 0.8333, 0.1667, 0.44], ["Ga", 0.0, 0.5, 0.3961], ["Ga", 0.1667, 0.8333, 0.3961], ["Ga", 0.0, 0.0, 0.3961], ["Ga", 0.1667, 0.3333, 0.3961], ["Ga", 0.3333, 0.6667, 0.3961], ["Ga", 0.3333, 0.1667, 0.3961], ["Ga", 0.5, 0.5, 0.3961], ["Ga", 0.6667, 0.8333, 0.3961], ["Ga", 0.5, 0.0, 0.3961], ["Ga", 0.6667, 0.3333, 0.3961], ["Ga", 0.8333, 0.6667, 0.3961], ["Ga", 0.8333, 0.1667, 0.3961], ["N", 0.1667, 0.6667, 0.3817], ["N", 0.3333, 1.0, 0.3817], ["N", 0.1667, 0.1667, 0.3817], ["N", 0.3333, 0.5, 0.3817], ["N", 0.5, 0.8333, 0.3817], ["N", 0.5, 0.3333, 0.3817], ["N", 0.6667, 0.6667, 0.3817], ["N", 0.8333, 1.0, 0.3817], ["N", 0.6667, 0.1667, 0.3817], ["N", 0.8333, 0.5, 0.3817], ["N", 0.0, 0.8333, 0.3817], ["N", 1.0, 0.3333, 0.3817], ["H", 0.3333, 1.0, 0.3589], ["H", 0.1667, 0.1667, 0.3589], ["H", 0.3333, 0.5, 0.3589], ["H", 0.5, 0.8333, 0.3589], ["H", 0.6667, 0.6667, 0.3589], ["H", 0.6667, 0.1667, 0.3589], ["H", 0.8333, 0.5, 0.3589], ["H", 0.0, 0.8333, 0.3589], ["H", 1.0, 0.3333, 0.3589], ["Ga", 0.0018, 0.5003, 0.9993], ["Ga", 0.1637, 0.8264, 0.0005], ["Ga", 0.9972, 0.9984, 0.9998], ["Ga", 0.1655, 0.3285, 0.9998], ["Ga", 0.3325, 0.662, 0.001], ["Ga", 0.3428, 0.1687, 0.0028], ["Ga", 0.5008, 0.4951, 0.001], ["Ga", 0.6627, 0.8284, 0.9999], ["Ga", 0.4989, 0.9964, 0.9987], ["Ga", 0.6709, 0.3399, 0.0008], ["Ga", 0.8346, 0.6643, 0.9983], ["Ga", 0.8303, 0.1682, 0.9996], ["N", 0.1684, 0.6628, 0.0152], ["N", 0.3317, 0.9955, 0.014], ["N", 0.1687, 0.1633, 0.0133], ["N", 0.3335, 0.4946, 0.0141], ["N", 0.4993, 0.8302, 0.0143], ["N", 0.5057, 0.3372, 0.0172], ["N", 0.6664, 0.6643, 0.0133], ["N", 0.8292, 0.9986, 0.0134], ["N", 0.6632, 0.1662, 0.0137], ["N", 0.8412, 0.5061, 0.0154], ["N", 0.9977, 0.8335, 0.0143], ["N", 0.9997, 0.3298, 0.0141], ["Ga", 0.1664, 0.6656, 0.0584], ["Ga", 0.3331, 0.9987, 0.0581], ["Ga", 0.1666, 0.1662, 0.058], ["Ga", 0.3335, 0.4992, 0.0582], ["Ga", 0.5, 0.8332, 0.0581], ["Ga", 0.5015, 0.3345, 0.0596], ["Ga", 0.6672, 0.6663, 0.0578], ["Ga", 0.8327, 1.0, 0.0578], ["Ga", 0.666, 0.1666, 0.0577], ["Ga", 0.835, 0.5016, 0.0583], ["Ga", 0.9993, 0.833, 0.0579], ["Ga", 0.9999, 0.3331, 0.0579], ["N", 0.0, 0.5, 0.0726], ["N", 0.1667, 0.8333, 0.0726], ["N", 0.0, 0.0, 0.0726], ["N", 0.1667, 0.3333, 0.0726], ["N", 0.3333, 0.6667, 0.0726], ["N", 0.3333, 0.1667, 0.0726], ["N", 0.5, 0.5, 0.0726], ["N", 0.6667, 0.8333, 0.0726], ["N", 0.5, 0.0, 0.0726], ["N", 0.6667, 0.3333, 0.0726], ["N", 0.8333, 0.6667, 0.0726], ["N", 0.8333, 0.1667, 0.0726], ["Ga", 0.0, 0.5, 0.1164], ["Ga", 0.1667, 0.8333, 0.1164], ["Ga", 0.0, 0.0, 0.1164], ["Ga", 0.1667, 0.3333, 0.1164], ["Ga", 0.3333, 0.6667, 0.1164], ["Ga", 0.3333, 0.1667, 0.1164], ["Ga", 0.5, 0.5, 0.1164], ["Ga", 0.6667, 0.8333, 0.1164], ["Ga", 0.5, 0.0, 0.1164], ["Ga", 0.6667, 0.3333, 0.1164], ["Ga", 0.8333, 0.6667, 0.1164], ["Ga", 0.8333, 0.1667, 0.1164], ["N", 0.1667, 0.6667, 0.1308], ["N", 0.3333, 1.0, 0.1308], ["N", 0.1667, 0.1667, 0.1308], ["N", 0.3333, 0.5, 0.1308], ["N", 0.5, 0.8333, 0.1308], ["N", 0.5, 0.3333, 0.1308], ["N", 0.6667, 0.6667, 0.1308], ["N", 0.8333, 1.0, 0.1308], ["N", 0.6667, 0.1667, 0.1308], ["N", 0.8333, 0.5, 0.1308], ["N", 0.0, 0.8333, 0.1308], ["N", 1.0, 0.3333, 0.1308], ["Ga", 0.1667, 0.6667, 0.1747], ["Ga", 0.3333, 1.0, 0.1747], ["Ga", 0.1667, 0.1667, 0.1747], ["Ga", 0.3333, 0.5, 0.1747], ["Ga", 0.5, 0.8333, 0.1747], ["Ga", 0.5, 0.3333, 0.1747], ["Ga", 0.6667, 0.6667, 0.1747], ["Ga", 0.8333, 1.0, 0.1747], ["Ga", 0.6667, 0.1667, 0.1747], ["Ga", 0.8333, 0.5, 0.1747], ["Ga", 0.0, 0.8333, 0.1747], ["Ga", 1.0, 0.3333, 0.1747], ["N", 0.0, 0.5, 0.189], ["N", 0.1667, 0.8333, 0.189], ["N", 0.0, 0.0, 0.189], ["N", 0.1667, 0.3333, 0.189], ["N", 0.3333, 0.6667, 0.189], ["N", 0.3333, 0.1667, 0.189], ["N", 0.5, 0.5, 0.189], ["N", 0.6667, 0.8333, 0.189], ["N", 0.5, 0.0, 0.189], ["N", 0.6667, 0.3333, 0.189], ["N", 0.8333, 0.6667, 0.189], ["N", 0.8333, 0.1667, 0.189], ["Ga", 0.0, 0.5, 0.2329], ["Ga", 0.1667, 0.8333, 0.2329], ["Ga", 0.0, 0.0, 0.2329], ["Ga", 0.1667, 0.3333, 0.2329], ["Ga", 0.3333, 0.6667, 0.2329], ["Ga", 0.3333, 0.1667, 0.2329], ["Ga", 0.5, 0.5, 0.2329], ["Ga", 0.6667, 0.8333, 0.2329], ["Ga", 0.5, 0.0, 0.2329], ["Ga", 0.6667, 0.3333, 0.2329], ["Ga", 0.8333, 0.6667, 0.2329], ["Ga", 0.8333, 0.1667, 0.2329], ["N", 0.1667, 0.6667, 0.2472], ["N", 0.3333, 1.0, 0.2472], ["N", 0.1667, 0.1667, 0.2472], ["N", 0.3333, 0.5, 0.2472], ["N", 0.5, 0.8333, 0.2472], ["N", 0.5, 0.3333, 0.2472], ["N", 0.6667, 0.6667, 0.2472], ["N", 0.8333, 1.0, 0.2472], ["N", 0.6667, 0.1667, 0.2472], ["N", 0.8333, 0.5, 0.2472], ["N", 0.0, 0.8333, 0.2472], ["N", 1.0, 0.3333, 0.2472], ["H", 0.3333, 1.0, 0.2701], ["H", 0.1667, 0.1667, 0.2701], ["H", 0.3333, 0.5, 0.2701], ["H", 0.5, 0.8333, 0.2701], ["H", 0.6667, 0.6667, 0.2701], ["H", 0.6667, 0.1667, 0.2701], ["H", 0.8333, 0.5, 0.2701], ["H", 0.0, 0.8333, 0.2701], ["H", 1.0, 0.3333, 0.2701], ["O", 0.1549, 0.5069, 0.7288], ["Hf", 0.0119, 0.1978, 0.8121], ["O", 0.9206, 0.3208, 0.8193], ["O", 0.8378, 0.6807, 0.6708], ["O", 0.9808, 0.3549, 0.9088], ["O", 0.3744, 0.0773, 0.8803], ["O", 0.401, 0.8713, 0.7737], ["Hf", 0.4159, 0.0892, 0.9249], ["O", 0.8684, 0.1447, 0.7756], ["Hf", 0.509, 0.8012, 0.7504], ["O", 0.813, 0.3183, 0.7281], ["O", 0.6439, 0.8156, 0.9562], ["Hf", 0.8012, 0.0027, 0.9339], ["O", 0.6498, 0.5884, 0.8357], ["O", 0.4778, 0.9678, 0.9582], ["O", 0.5995, 0.0511, 0.8181], ["O", 0.221, 0.3745, 0.9014], ["Hf", 0.0198, 0.8393, 0.9362], ["O", 0.1896, 0.895, 0.7287], ["Hf", 0.8023, 0.3366, 0.9322], ["Hf", 0.4845, 0.3093, 0.6985], ["O", 0.8673, 0.0477, 0.8477], ["O", 0.3118, 0.3268, 0.7148], ["B", 0.222, 0.3605, 0.8705], ["O", 0.9343, 0.8322, 0.8354], ["Hf", 0.945, 0.3806, 0.866], ["O", 0.4321, 0.222, 0.9652], ["O", 0.5029, 0.4841, 0.6711], ["O", 0.511, 0.9935, 0.6696], ["O", 0.0055, 0.4711, 0.9588], ["O", 0.987, 0.1853, 0.7222], ["Hf", 0.1594, 0.4798, 0.9326], ["O", 0.3387, 0.7805, 0.7205], ["O", 0.6732, 0.9895, 0.7273], ["O", 0.1064, 0.3297, 0.8538], ["O", 0.0888, 0.7703, 0.7819], ["O", 0.4133, 0.6293, 0.7766], ["O", 0.3074, 0.6312, 0.6684], ["O", 0.4258, 0.8628, 0.8566], ["O", 0.1268, 0.3327, 0.7818], ["Hf", 0.2176, 0.7785, 0.8777], ["Hf", 0.3894, 0.9193, 0.8154], ["Hf", 0.6585, 0.6572, 0.9289], ["O", 0.3898, 0.2848, 0.92], ["O", 0.3124, 0.1636, 0.672], ["O", 0.6851, 0.8413, 0.7735], ["Hf", 0.7091, 0.263, 0.8166], ["O", 0.7892, 0.6344, 0.78], ["B", 0.4474, 0.3329, 0.9473], ["O", 0.3483, 0.3812, 0.8585], ["O", 0.1728, 0.322, 0.9578], ["O", 0.2202, 0.0572, 0.768], ["O", 0.6333, 0.297, 0.672], ["O", 0.9611, 0.1005, 0.9065], ["Hf", 0.8532, 0.9905, 0.7473], ["Hf", 0.6987, 0.468, 0.8632], ["O", 0.6162, 0.5378, 0.8933], ["O", 0.201, 0.031, 0.9378], ["Hf", 0.3018, 0.5145, 0.7009], ["Hf", 0.3503, 0.9368, 0.6966], ["O", 0.5621, 0.295, 0.843], ["Hf", 0.7634, 0.7635, 0.8061], ["O", 0.6153, 0.2019, 0.9182], ["O", 0.1403, 0.12, 0.8274], ["O", 0.3391, 0.0679, 0.817], ["O", 0.2506, 0.6432, 0.9047], ["O", 0.2167, 0.6275, 0.7968], ["O", 0.5114, 0.6844, 0.9043], ["B", 0.3334, 0.6099, 0.801], ["O", 0.0155, 0.9943, 0.6705], ["Hf", 0.6571, 0.664, 0.6955], ["O", 0.6427, 0.4781, 0.7209], ["Hf", 0.1162, 0.949, 0.805], ["O", 0.8138, 0.1637, 0.9573], ["O", 0.829, 0.4557, 0.8936], ["O", 0.1606, 0.1085, 0.8815], ["O", 0.7213, 0.3981, 0.9627], ["O", 0.5078, 0.4722, 0.9572], ["O", 0.8202, 0.809, 0.7207], ["Hf", 0.1508, 0.6893, 0.7477], ["O", 0.8421, 0.483, 0.833], ["O", 0.9709, 0.9949, 0.9578], ["O", 0.339, 0.8867, 0.9133], ["O", 0.0661, 0.0076, 0.7268], ["O", 0.8188, 0.1758, 0.6698], ["Hf", 0.9914, 0.333, 0.7519], ["O", 0.7491, 0.2068, 0.8625], ["Hf", 0.991, 0.8162, 0.6989], ["Hf", 0.0412, 0.6134, 0.8138], ["O", 0.3278, 0.6419, 0.9595], ["O", 0.8278, 0.8312, 0.9075], ["O", 0.3698, 0.5981, 0.8294], ["O", 0.9755, 0.6515, 0.7241], ["O", 0.4925, 0.6488, 0.7193], ["Hf", 0.7877, 0.4921, 0.7516], ["O", 0.165, 0.342, 0.67], ["O", 0.682, 0.3324, 0.779], ["O", 0.11, 0.7703, 0.9621], ["O", 0.1679, 0.8429, 0.6712], ["O", 0.0629, 0.8114, 0.894], ["Hf", 0.1317, 0.177, 0.6948], ["O", 0.0907, 0.5838, 0.8565], ["O", 0.8242, 0.6911, 0.9566], ["O", 0.6447, 0.8097, 0.8432], ["O", 0.1775, 0.8195, 0.8332], ["O", 0.6534, 0.7948, 0.668], ["O", 0.644, 0.9601, 0.9048], ["B", 0.1647, 0.9929, 0.7431], ["Hf", 0.6557, 0.9923, 0.8592], ["Hf", 0.3385, 0.1857, 0.852], ["O", 0.9434, 0.9524, 0.7856], ["Hf", 0.5095, 0.6175, 0.8597], ["O", 0.9776, 0.5073, 0.7705], ["Hf", 0.9625, 0.964, 0.8711], ["Hf", 0.6898, 0.1592, 0.7008], ["O", 0.4792, 0.1298, 0.7153], ["Hf", 0.1588, 0.1804, 0.9246], ["Hf", 0.4421, 0.7983, 0.9294]]}, "structure_after_r2scan": {"lattice_angstrom": [[9.567, 5.524, 0.0], [-9.567, 5.524, 0.0], [0.0, 0.0, 44.608]], "sites_fractional": [["Ga", 0.0003, 0.4995, 0.6226], ["Ga", 0.1669, 0.8353, 0.6293], ["Ga", 0.9993, 0.9988, 0.6293], ["Ga", 0.1695, 0.3375, 0.6283], ["Ga", 0.3357, 0.665, 0.6289], ["Ga", 0.3305, 0.1647, 0.6305], ["Ga", 0.501, 0.4979, 0.629], ["Ga", 0.6655, 0.8307, 0.6287], ["Ga", 0.5044, 0.9997, 0.6282], ["Ga", 0.6621, 0.3261, 0.631], ["Ga", 0.8333, 0.6685, 0.6293], ["Ga", 0.8308, 0.165, 0.6298], ["N", 0.1671, 0.6682, 0.6147], ["N", 0.3344, 0.0002, 0.6153], ["N", 0.1661, 0.1675, 0.6149], ["N", 0.3362, 0.4994, 0.6139], ["N", 0.4993, 0.8316, 0.614], ["N", 0.4984, 0.3295, 0.6152], ["N", 0.6671, 0.663, 0.6139], ["N", 0.8336, 0.9999, 0.6151], ["N", 0.6674, 0.1669, 0.6139], ["N", 0.8306, 0.4975, 0.6162], ["N", 0.0005, 0.8327, 0.6145], ["N", 0.0001, 0.3326, 0.6144], ["Ga", 0.1685, 0.6687, 0.5703], ["Ga", 0.334, 0.0008, 0.5713], ["Ga", 0.167, 0.1666, 0.5712], ["Ga", 0.3344, 0.4999, 0.5707], ["Ga", 0.5003, 0.8334, 0.5708], ["Ga", 0.4994, 0.3326, 0.5715], ["Ga", 0.6663, 0.666, 0.5708], ["Ga", 0.8333, 0.9998, 0.5713], ["Ga", 0.6667, 0.1669, 0.5708], ["Ga", 0.8307, 0.4995, 0.5709], ["Ga", 0.0, 0.8335, 0.571], ["Ga", 0.9998, 0.3313, 0.5702], ["N", 0.0, 0.5, 0.5564], ["N", 0.1667, 0.8333, 0.5564], ["N", 0.0, 0.0, 0.5564], ["N", 0.1667, 0.3333, 0.5564], ["N", 0.3333, 0.6667, 0.5564], ["N", 0.3333, 0.1667, 0.5564], ["N", 0.5, 0.5, 0.5564], ["N", 0.6667, 0.8333, 0.5564], ["N", 0.5, 0.0, 0.5564], ["N", 0.6667, 0.3333, 0.5564], ["N", 0.8333, 0.6667, 0.5564], ["N", 0.8333, 0.1667, 0.5564], ["Ga", 0.0, 0.5, 0.5125], ["Ga", 0.1667, 0.8333, 0.5125], ["Ga", 0.0, 0.0, 0.5125], ["Ga", 0.1667, 0.3333, 0.5125], ["Ga", 0.3333, 0.6667, 0.5125], ["Ga", 0.3333, 0.1667, 0.5125], ["Ga", 0.5, 0.5, 0.5125], ["Ga", 0.6667, 0.8333, 0.5125], ["Ga", 0.5, 0.0, 0.5125], ["Ga", 0.6667, 0.3333, 0.5125], ["Ga", 0.8333, 0.6667, 0.5125], ["Ga", 0.8333, 0.1667, 0.5125], ["N", 0.1667, 0.6667, 0.4982], ["N", 0.3333, 1.0, 0.4982], ["N", 0.1667, 0.1667, 0.4982], ["N", 0.3333, 0.5, 0.4982], ["N", 0.5, 0.8333, 0.4982], ["N", 0.5, 0.3333, 0.4982], ["N", 0.6667, 0.6667, 0.4982], ["N", 0.8333, 1.0, 0.4982], ["N", 0.6667, 0.1667, 0.4982], ["N", 0.8333, 0.5, 0.4982], ["N", 0.0, 0.8333, 0.4982], ["N", 1.0, 0.3333, 0.4982], ["Ga", 0.1667, 0.6667, 0.4543], ["Ga", 0.3333, 1.0, 0.4543], ["Ga", 0.1667, 0.1667, 0.4543], ["Ga", 0.3333, 0.5, 0.4543], ["Ga", 0.5, 0.8333, 0.4543], ["Ga", 0.5, 0.3333, 0.4543], ["Ga", 0.6667, 0.6667, 0.4543], ["Ga", 0.8333, 1.0, 0.4543], ["Ga", 0.6667, 0.1667, 0.4543], ["Ga", 0.8333, 0.5, 0.4543], ["Ga", 0.0, 0.8333, 0.4543], ["Ga", 1.0, 0.3333, 0.4543], ["N", 0.0, 0.5, 0.44], ["N", 0.1667, 0.8333, 0.44], ["N", 0.0, 0.0, 0.44], ["N", 0.1667, 0.3333, 0.44], ["N", 0.3333, 0.6667, 0.44], ["N", 0.3333, 0.1667, 0.44], ["N", 0.5, 0.5, 0.44], ["N", 0.6667, 0.8333, 0.44], ["N", 0.5, 0.0, 0.44], ["N", 0.6667, 0.3333, 0.44], ["N", 0.8333, 0.6667, 0.44], ["N", 0.8333, 0.1667, 0.44], ["Ga", 0.0, 0.5, 0.3961], ["Ga", 0.1667, 0.8333, 0.3961], ["Ga", 0.0, 0.0, 0.3961], ["Ga", 0.1667, 0.3333, 0.3961], ["Ga", 0.3333, 0.6667, 0.3961], ["Ga", 0.3333, 0.1667, 0.3961], ["Ga", 0.5, 0.5, 0.3961], ["Ga", 0.6667, 0.8333, 0.3961], ["Ga", 0.5, 0.0, 0.3961], ["Ga", 0.6667, 0.3333, 0.3961], ["Ga", 0.8333, 0.6667, 0.3961], ["Ga", 0.8333, 0.1667, 0.3961], ["N", 0.1667, 0.6667, 0.3817], ["N", 0.3333, 1.0, 0.3817], ["N", 0.1667, 0.1667, 0.3817], ["N", 0.3333, 0.5, 0.3817], ["N", 0.5, 0.8333, 0.3817], ["N", 0.5, 0.3333, 0.3817], ["N", 0.6667, 0.6667, 0.3817], ["N", 0.8333, 1.0, 0.3817], ["N", 0.6667, 0.1667, 0.3817], ["N", 0.8333, 0.5, 0.3817], ["N", 0.0, 0.8333, 0.3817], ["N", 1.0, 0.3333, 0.3817], ["H", 0.3333, 1.0, 0.3589], ["H", 0.1667, 0.1667, 0.3589], ["H", 0.3333, 0.5, 0.3589], ["H", 0.5, 0.8333, 0.3589], ["H", 0.6667, 0.6667, 0.3589], ["H", 0.6667, 0.1667, 0.3589], ["H", 0.8333, 0.5, 0.3589], ["H", 0.0, 0.8333, 0.3589], ["H", 1.0, 0.3333, 0.3589], ["Ga", 0.0011, 0.5028, 0.9994], ["Ga", 0.163, 0.8291, 0.0002], ["Ga", 0.996, 0.0002, 0.0002], ["Ga", 0.1656, 0.3317, 0.9995], ["Ga", 0.3326, 0.6652, 0.0007], ["Ga", 0.3426, 0.1716, 0.0026], ["Ga", 0.501, 0.4983, 0.001], ["Ga", 0.6628, 0.8319, 0.9996], ["Ga", 0.4985, 0.999, 0.9985], ["Ga", 0.6703, 0.342, 0.0008], ["Ga", 0.8337, 0.6667, 0.9979], ["Ga", 0.8304, 0.1709, 0.9993], ["N", 0.1683, 0.6658, 0.015], ["N", 0.3315, 0.9984, 0.0138], ["N", 0.1686, 0.1661, 0.0133], ["N", 0.3334, 0.4975, 0.014], ["N", 0.4993, 0.8329, 0.0142], ["N", 0.5054, 0.3397, 0.0172], ["N", 0.6664, 0.6675, 0.0133], ["N", 0.8285, 0.0015, 0.0136], ["N", 0.6634, 0.1687, 0.0137], ["N", 0.8405, 0.5086, 0.0153], ["N", 0.9969, 0.8349, 0.0143], ["N", 0.9999, 0.3325, 0.014], ["Ga", 0.1664, 0.6661, 0.0582], ["Ga", 0.333, 0.999, 0.0579], ["Ga", 0.1667, 0.1666, 0.0578], ["Ga", 0.3333, 0.4995, 0.058], ["Ga", 0.5, 0.8335, 0.0579], ["Ga", 0.5016, 0.3348, 0.0596], ["Ga", 0.6673, 0.6669, 0.0577], ["Ga", 0.8323, 0.0004, 0.0578], ["Ga", 0.666, 0.1669, 0.0576], ["Ga", 0.835, 0.502, 0.0582], ["Ga", 0.9991, 0.833, 0.0578], ["Ga", 0.9998, 0.3334, 0.0578], ["N", 0.0, 0.5, 0.0726], ["N", 0.1667, 0.8333, 0.0726], ["N", 0.0, 0.0, 0.0726], ["N", 0.1667, 0.3333, 0.0726], ["N", 0.3333, 0.6667, 0.0726], ["N", 0.3333, 0.1667, 0.0726], ["N", 0.5, 0.5, 0.0726], ["N", 0.6667, 0.8333, 0.0726], ["N", 0.5, 0.0, 0.0726], ["N", 0.6667, 0.3333, 0.0726], ["N", 0.8333, 0.6667, 0.0726], ["N", 0.8333, 0.1667, 0.0726], ["Ga", 0.0, 0.5, 0.1164], ["Ga", 0.1667, 0.8333, 0.1164], ["Ga", 0.0, 0.0, 0.1164], ["Ga", 0.1667, 0.3333, 0.1164], ["Ga", 0.3333, 0.6667, 0.1164], ["Ga", 0.3333, 0.1667, 0.1164], ["Ga", 0.5, 0.5, 0.1164], ["Ga", 0.6667, 0.8333, 0.1164], ["Ga", 0.5, 0.0, 0.1164], ["Ga", 0.6667, 0.3333, 0.1164], ["Ga", 0.8333, 0.6667, 0.1164], ["Ga", 0.8333, 0.1667, 0.1164], ["N", 0.1667, 0.6667, 0.1308], ["N", 0.3333, 1.0, 0.1308], ["N", 0.1667, 0.1667, 0.1308], ["N", 0.3333, 0.5, 0.1308], ["N", 0.5, 0.8333, 0.1308], ["N", 0.5, 0.3333, 0.1308], ["N", 0.6667, 0.6667, 0.1308], ["N", 0.8333, 1.0, 0.1308], ["N", 0.6667, 0.1667, 0.1308], ["N", 0.8333, 0.5, 0.1308], ["N", 0.0, 0.8333, 0.1308], ["N", 1.0, 0.3333, 0.1308], ["Ga", 0.1667, 0.6667, 0.1747], ["Ga", 0.3333, 1.0, 0.1747], ["Ga", 0.1667, 0.1667, 0.1747], ["Ga", 0.3333, 0.5, 0.1747], ["Ga", 0.5, 0.8333, 0.1747], ["Ga", 0.5, 0.3333, 0.1747], ["Ga", 0.6667, 0.6667, 0.1747], ["Ga", 0.8333, 1.0, 0.1747], ["Ga", 0.6667, 0.1667, 0.1747], ["Ga", 0.8333, 0.5, 0.1747], ["Ga", 0.0, 0.8333, 0.1747], ["Ga", 1.0, 0.3333, 0.1747], ["N", 0.0, 0.5, 0.189], ["N", 0.1667, 0.8333, 0.189], ["N", 0.0, 0.0, 0.189], ["N", 0.1667, 0.3333, 0.189], ["N", 0.3333, 0.6667, 0.189], ["N", 0.3333, 0.1667, 0.189], ["N", 0.5, 0.5, 0.189], ["N", 0.6667, 0.8333, 0.189], ["N", 0.5, 0.0, 0.189], ["N", 0.6667, 0.3333, 0.189], ["N", 0.8333, 0.6667, 0.189], ["N", 0.8333, 0.1667, 0.189], ["Ga", 0.0, 0.5, 0.2329], ["Ga", 0.1667, 0.8333, 0.2329], ["Ga", 0.0, 0.0, 0.2329], ["Ga", 0.1667, 0.3333, 0.2329], ["Ga", 0.3333, 0.6667, 0.2329], ["Ga", 0.3333, 0.1667, 0.2329], ["Ga", 0.5, 0.5, 0.2329], ["Ga", 0.6667, 0.8333, 0.2329], ["Ga", 0.5, 0.0, 0.2329], ["Ga", 0.6667, 0.3333, 0.2329], ["Ga", 0.8333, 0.6667, 0.2329], ["Ga", 0.8333, 0.1667, 0.2329], ["N", 0.1667, 0.6667, 0.2472], ["N", 0.3333, 1.0, 0.2472], ["N", 0.1667, 0.1667, 0.2472], ["N", 0.3333, 0.5, 0.2472], ["N", 0.5, 0.8333, 0.2472], ["N", 0.5, 0.3333, 0.2472], ["N", 0.6667, 0.6667, 0.2472], ["N", 0.8333, 1.0, 0.2472], ["N", 0.6667, 0.1667, 0.2472], ["N", 0.8333, 0.5, 0.2472], ["N", 0.0, 0.8333, 0.2472], ["N", 1.0, 0.3333, 0.2472], ["H", 0.3333, 1.0, 0.2701], ["H", 0.1667, 0.1667, 0.2701], ["H", 0.3333, 0.5, 0.2701], ["H", 0.5, 0.8333, 0.2701], ["H", 0.6667, 0.6667, 0.2701], ["H", 0.6667, 0.1667, 0.2701], ["H", 0.8333, 0.5, 0.2701], ["H", 0.0, 0.8333, 0.2701], ["H", 1.0, 0.3333, 0.2701], ["O", 0.1609, 0.5141, 0.7289], ["Hf", 0.014, 0.2071, 0.8123], ["O", 0.9198, 0.3271, 0.8191], ["O", 0.8426, 0.6855, 0.6708], ["O", 0.981, 0.3593, 0.9086], ["O", 0.3782, 0.0915, 0.88], ["O", 0.3982, 0.8753, 0.7722], ["Hf", 0.417, 0.0963, 0.9244], ["O", 0.8729, 0.1518, 0.7753], ["Hf", 0.5117, 0.8078, 0.7496], ["O", 0.8201, 0.3276, 0.7273], ["O", 0.6435, 0.8216, 0.9561], ["Hf", 0.8027, 0.0072, 0.9335], ["O", 0.6495, 0.5946, 0.8351], ["O", 0.4763, 0.9724, 0.9581], ["O", 0.5964, 0.055, 0.8175], ["O", 0.2267, 0.3889, 0.9007], ["Hf", 0.0187, 0.8489, 0.9361], ["O", 0.1972, 0.9048, 0.729], ["Hf", 0.8025, 0.3422, 0.9319], ["Hf", 0.4907, 0.3153, 0.6989], ["O", 0.8691, 0.0542, 0.848], ["O", 0.3169, 0.3321, 0.7146], ["B", 0.226, 0.3709, 0.8699], ["O", 0.9348, 0.8383, 0.8348], ["Hf", 0.9454, 0.3866, 0.8658], ["O", 0.43, 0.2274, 0.9648], ["O", 0.5074, 0.4876, 0.6709], ["O", 0.513, 0.9992, 0.6694], ["O", 0.0048, 0.4777, 0.9588], ["O", 0.9923, 0.192, 0.7222], ["Hf", 0.1586, 0.4871, 0.9324], ["O", 0.344, 0.7881, 0.7192], ["O", 0.677, 0.997, 0.7272], ["O", 0.1087, 0.338, 0.8535], ["O", 0.0919, 0.7791, 0.7814], ["O", 0.4095, 0.6364, 0.7756], ["O", 0.3117, 0.6343, 0.6683], ["O", 0.4226, 0.8663, 0.8561], ["O", 0.1305, 0.3435, 0.7823], ["Hf", 0.2163, 0.7866, 0.8773], ["Hf", 0.3865, 0.9199, 0.8148], ["Hf", 0.6587, 0.6646, 0.9285], ["O", 0.3964, 0.2972, 0.9196], ["O", 0.3183, 0.1642, 0.6724], ["O", 0.6865, 0.8445, 0.7725], ["Hf", 0.7075, 0.2675, 0.816], ["O", 0.7954, 0.6396, 0.7803], ["B", 0.4511, 0.3416, 0.9473], ["O", 0.3516, 0.3905, 0.8578], ["O", 0.1727, 0.3286, 0.9575], ["O", 0.222, 0.0663, 0.768], ["O", 0.6374, 0.3027, 0.6718], ["O", 0.9664, 0.1046, 0.907], ["Hf", 0.8563, 0.9963, 0.7474], ["Hf", 0.6989, 0.4745, 0.8626], ["O", 0.6201, 0.5487, 0.8926], ["O", 0.1996, 0.041, 0.9369], ["Hf", 0.3061, 0.519, 0.7011], ["Hf", 0.354, 0.9462, 0.6966], ["O", 0.5632, 0.3028, 0.8421], ["Hf", 0.7642, 0.768, 0.8059], ["O", 0.6168, 0.2054, 0.9181], ["O", 0.1404, 0.1259, 0.8268], ["O", 0.3392, 0.07, 0.8167], ["O", 0.2466, 0.6516, 0.905], ["O", 0.219, 0.6407, 0.7973], ["O", 0.5108, 0.6915, 0.9038], ["B", 0.3329, 0.6173, 0.8006], ["O", 0.0206, 0.0008, 0.6703], ["Hf", 0.6615, 0.6688, 0.6956], ["O", 0.6487, 0.4851, 0.7206], ["Hf", 0.1162, 0.9551, 0.8047], ["O", 0.8152, 0.168, 0.9571], ["O", 0.8285, 0.4606, 0.8933], ["O", 0.1663, 0.1243, 0.8803], ["O", 0.718, 0.399, 0.9626], ["O", 0.5108, 0.4798, 0.9575], ["O", 0.8241, 0.8148, 0.7202], ["Hf", 0.1621, 0.6999, 0.7486], ["O", 0.8411, 0.4884, 0.8328], ["O", 0.9643, 0.9928, 0.9588], ["O", 0.3428, 0.8965, 0.912], ["O", 0.0695, 0.0121, 0.7265], ["O", 0.822, 0.1797, 0.6697], ["Hf", 0.9971, 0.341, 0.7518], ["O", 0.7485, 0.2125, 0.8619], ["Hf", 0.9957, 0.8206, 0.6992], ["Hf", 0.0384, 0.6207, 0.8137], ["O", 0.3283, 0.6478, 0.9593], ["O", 0.8275, 0.8377, 0.9076], ["O", 0.3707, 0.6039, 0.8287], ["O", 0.9836, 0.6595, 0.7243], ["O", 0.4967, 0.6548, 0.7191], ["Hf", 0.7953, 0.4999, 0.7513], ["O", 0.1687, 0.3449, 0.6698], ["O", 0.6875, 0.3385, 0.778], ["O", 0.1132, 0.7819, 0.9613], ["O", 0.1708, 0.847, 0.6711], ["O", 0.064, 0.8276, 0.8932], ["Hf", 0.1354, 0.1815, 0.6951], ["O", 0.0885, 0.5908, 0.8563], ["O", 0.8232, 0.6946, 0.9564], ["O", 0.6435, 0.8164, 0.8418], ["O", 0.1752, 0.8259, 0.8332], ["O", 0.656, 0.7987, 0.668], ["O", 0.6475, 0.9665, 0.9041], ["B", 0.1694, 0.0007, 0.7431], ["Hf", 0.6565, 0.9992, 0.8586], ["Hf", 0.3415, 0.1946, 0.8506], ["O", 0.9434, 0.9553, 0.7849], ["Hf", 0.5106, 0.6254, 0.8592], ["O", 0.9837, 0.5151, 0.7704], ["Hf", 0.9687, 0.9724, 0.871], ["Hf", 0.695, 0.1659, 0.7011], ["O", 0.4876, 0.1379, 0.7158], ["Hf", 0.1671, 0.1951, 0.9234], ["Hf", 0.4412, 0.8048, 0.9289]]}, "definitions": "The barrier for holes is the channel's valence edge less the insulator's, and that for electrons is the insulator's conduction edge less the channel's. By our own rule, the glass's valence edge passes over one filled level for every 20 anions, which in oxides usually puts it 0.2 to 0.7 eV under the highest, and with nitrogen can put it further. Its conduction edge passes over up to as many empty levels that are spread over fewer than ten atoms.", "run_times": ["r²SCAN and HSE06 on the channel's crystal (4 atoms): 11 s on 16 vCPUs (Intel Xeon).", "melt, quench and vibrations of the glass with PET-MAD, 6 runs (103 atoms): 1,745 to 2,161 s each on 4 vCPUs (AMD EPYC).", "r²SCAN relaxation of the glass in the DFT code, 6 runs (103 atoms): 133 to 695 s each on 16 vCPUs (AMD EPYC, Intel Xeon).", "levels of the glass in the DFT code, once with HSE06 and twice with dielectric-dependent PBE0, 6 runs (103 atoms): 471 to 980 s each on 16 vCPUs (AMD EPYC).", "melt and quench of the insulator on the channel with PET-MAD, 10 runs (286 atoms): 1,378 to 2,727 s each on 16 vCPUs (AMD EPYC, Intel Xeon).", "r²SCAN relaxation of the stack in the DFT code, 10 runs (376 atoms): 336 to 963 s each on 16 vCPUs (AMD EPYC, Intel Xeon)."]}